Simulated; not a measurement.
{"formula": "CrHfN2", "space_group": "R-3m", "property": "electric field gradients and quadrupole couplings", "method": {"name": "r²SCAN", "program": "dft", "known_error": "In our tests on 74 crystals, none a known magnet or with a U, 83 quadrupole couplings lay typically 10% from the measured ones, but small ones can be far off, and in four salts with nearly degenerate d orbitals Fe's Mössbauer splittings were mostly 1.6 to 3 times too large."}, "notes": ["The gradients are for atoms at rest. Vzz is the tensor's principal value of largest size. A coupling is the size of eQVzz/h, for the isotope's tabulated quadrupole moment Q (Stone, IAEA, INDC(NDS)-0833, 2021).", "Spin–orbit coupling is left out, which can move the gradients at and beside Hf. In our tests it moved some heavy elements' by next to nothing, and Bi's in Bi₂Se₃ by over half.", "The gradients are those of the magnetic state, whose order, uneven filling of the orbitals or slight distortion can give a site a gradient or an asymmetry that the structure's symmetry forbids. Where it makes a site's atoms differ, the largest is given. An NQR line leaves out the hyperfine field of that order, which would split it.", "The remaining notes are on the crystal's structure and ground state.", "r²SCAN can give a metal moments that are too large, or that the real one lacks, and can choose the wrong order.", "r²SCAN puts the magnetic metals Cr, Fe and Co too low in energy beside many of their compounds, so this crystal's energy above the hull may be too high."], "caution": "Some of these results are doubtful; see the notes after them.", "values": {"sites": {"Cr": {"Vzz_1e21_V_per_m2": 1.48, "asymmetry": 0.0, "isotope": "53Cr", "quadrupole_coupling_size_MHz": 5.36, "highest_NQR_line_MHz": 2.68}, "Hf": {"Vzz_1e21_V_per_m2": 3.67, "asymmetry": 0.0, "isotope": "177Hf", "quadrupole_coupling_size_MHz": 299, "highest_NQR_line_MHz": 64.2}, "N": {"Vzz_1e21_V_per_m2": -0.17, "asymmetry": 0.0, "Vzz_axis": "along c", "isotope": "14N", "quadrupole_coupling_size_MHz": 0.085, "highest_NQR_line_MHz": 0.064}}}, "structure": {"cell": {"a": 3.131, "c": 14.413}, "sites": [["Cr", "3a", 0, 0, 0], ["Hf", "3b", 0, 0, 0.5], ["N", "6c", 0, 0, 0.2551]], "relaxed_in": "r²SCAN", "starting_structure": "a calculated one from the Alexandria database"}, "ground_state": {"method": "r²SCAN", "program": "dft", "energy_above_hull_meV_per_atom": 65, "magnetic_order": "ferromagnetic"}, "notes_on_the_results": {"notes": ["By Löwdin's projections, N's p orbital along the axis of Vzz holds 1.43 electrons, and the two across it 1.43 each on average. These counts move charge from anions to cations, so they compare only between sites with like neighbours, and to about 0.03 electron. In our tests an imbalance of under 0.2 electron followed the gradient poorly.", "At Cr and Hf, a coarser mesh of k-points may change the gradient by up to a quarter, or by 0.04 × 10²¹ V/m² where it is small."]}, "run_times": {"this_property": ["r²SCAN single point with electric field gradients, 2 runs (4 atoms, spin-polarised): 32 s (10,584 k-points) and 76 s (27,436 k-points) on 16 vCPUs (AMD EPYC).", "r²SCAN single point (4 atoms, 5,292 k-points, spin-polarised): 62 s on 4 vCPUs (AMD EPYC).", "Together these used 33 vCPU-minutes."]}}